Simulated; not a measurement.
{"series": "Exchange of hydroxide, oxide or water for H₄SiO₄, to give Ge(IV) with n × silicate, at a net charge of 0", "what_changes": "the number of ligands, n", "about": "These values are gathered from the members' own records, and the series may have further members that aren't given here. A pair of members is compared in the methods that have both. The methods disagree on it if two put it in opposite orders, each by more than any stated margin, and it's otherwise too close to tell if one is within that margin. Signs are counted likewise. A percentage is null where the mean size is within the margin. Agreement between methods doesn't show that they're right.", "quantities": [{"quantity": "log₁₀ K of exchange, with 12 outer waters", "methods_and_checks": ["Single points in def2-TZVPD and SMD water, with any CCSD(T) in a local approximation (DLPNO) and near its basis limit, on B3LYP-D4's structures and vibrations of the lowest forms that a learned potential proposed, at 25 °C. Any CCSD(T) has ωB97M-V's outer waters. All methods share their arrangements, which scatter by about 6 kJ/mol a solute, so small differences between members may be chance. We found too few measured constants of this sort to check it. As a rough guide, this is the check of our binding constants. Against 553 binding constants that were measured, or follow from measured constants, ωB97M-V's values with 12 outer waters were 2.5 powers of ten off on average (50% of their mean size), with a mean error of +1.8."], "members": [{"member": "n = 1", "note": "[Ge(OH)₄] + H₄SiO₄ ⇌ [Ge(H₃SiO₄)(OH)₃] + H₂O.", "ωB97M-V": 1.6, "PBE0-D3(BJ)": 0.9, "r²SCAN-D4": 0.5, "CCSD(T)": 1.7}, {"member": "n = 2", "note": "[Ge(H₃SiO₄)(OH)₃] + H₄SiO₄ ⇌ [Ge(H₃SiO₄)₂(OH)₂] + H₂O.", "ωB97M-V": -1.4, "PBE0-D3(BJ)": -2.3, "r²SCAN-D4": -2.8, "CCSD(T)": -1.5}], "agreement": {"margin": 0.5, "all methods": {"on_each_member's_sign": {"agree": 1, "disagree": 0, "too_close_to_tell": 1}, "on_each_pair's_order": {"agree": 1, "disagree": 0}}, "PBE0-D3(BJ) against ωB97M-V": {"on_each_member's_sign": {"agree": 2, "disagree": 0}, "on_each_pair's_order": {"agree": 1, "disagree": 0}, "mean_difference": -0.8, "mean_absolute_difference_as_percent_of_the_mean_size": 53.3, "mean_absolute_difference_in_changes_between_members_as_percent_of_their_mean_size": 6.7}, "r²SCAN-D4 against ωB97M-V": {"on_each_member's_sign": {"agree": 1, "disagree": 0, "too_close_to_tell": 1}, "on_each_pair's_order": {"agree": 1, "disagree": 0}, "mean_difference": -1.25, "mean_absolute_difference_as_percent_of_the_mean_size": 83.3, "mean_absolute_difference_in_changes_between_members_as_percent_of_their_mean_size": 10.0}, "CCSD(T) against ωB97M-V": {"on_each_member's_sign": {"agree": 2, "disagree": 0}, "on_each_pair's_order": {"agree": 1, "disagree": 0}, "mean_difference": 0.0, "mean_absolute_difference_as_percent_of_the_mean_size": 6.7, "mean_absolute_difference_in_changes_between_members_as_percent_of_their_mean_size": 6.7}}}, {"quantity": "log₁₀ K of exchange, with no outer waters", "methods_and_checks": ["Single points in def2-TZVPD and SMD water, with any CCSD(T) in a local approximation (DLPNO) and near its basis limit, on B3LYP-D4's structures and vibrations of the lowest forms that a learned potential proposed, at 25 °C. Each species' form was chosen by ωB97M-V, allowing for outer waters, and so needn't be its lowest without them, or in another method. We found too few measured constants of this sort to check it. As a rough guide, this is the check of our binding constants. Against 553 binding constants that were measured, or follow from measured constants, ωB97M-V's values with no outer waters were 9.3 powers of ten off on average (185% of their mean size), with a mean error of +9.3."], "members": [{"member": "n = 1", "note": "[Ge(OH)₄] + H₄SiO₄ ⇌ [Ge(H₃SiO₄)(OH)₃] + H₂O.", "ωB97M-V": -0.6, "PBE0-D3(BJ)": -0.7, "r²SCAN-D4": -0.8, "LC-ωPBE-D3(BJ)": -0.3, "CCSD(T)": -0.6}, {"member": "n = 2", "note": "[Ge(H₃SiO₄)(OH)₃] + H₄SiO₄ ⇌ [Ge(H₃SiO₄)₂(OH)₂] + H₂O.", "ωB97M-V": -0.2, "PBE0-D3(BJ)": 0.0, "r²SCAN-D4": -0.1, "LC-ωPBE-D3(BJ)": 0.1, "CCSD(T)": -0.4}], "agreement": {"margin": 0.5, "all methods": {"on_each_member's_sign": {"agree": 0, "disagree": 0, "too_close_to_tell": 2}, "on_each_pair's_order": {"agree": 0, "disagree": 0, "too_close_to_tell": 1}}, "PBE0-D3(BJ) against ωB97M-V": {"on_each_member's_sign": {"agree": 1, "disagree": 0, "too_close_to_tell": 1}, "on_each_pair's_order": {"agree": 0, "disagree": 0, "too_close_to_tell": 1}, "mean_difference": 0.05, "mean_absolute_difference_as_percent_of_the_mean_size": null, "mean_absolute_difference_in_changes_between_members_as_percent_of_their_mean_size": null}, "r²SCAN-D4 against ωB97M-V": {"on_each_member's_sign": {"agree": 1, "disagree": 0, "too_close_to_tell": 1}, "on_each_pair's_order": {"agree": 0, "disagree": 0, "too_close_to_tell": 1}, "mean_difference": -0.05, "mean_absolute_difference_as_percent_of_the_mean_size": null, "mean_absolute_difference_in_changes_between_members_as_percent_of_their_mean_size": null}, "LC-ωPBE-D3(BJ) against ωB97M-V": {"on_each_member's_sign": {"agree": 0, "disagree": 0, "too_close_to_tell": 2}, "on_each_pair's_order": {"agree": 0, "disagree": 0, "too_close_to_tell": 1}, "mean_difference": 0.3, "mean_absolute_difference_as_percent_of_the_mean_size": null, "mean_absolute_difference_in_changes_between_members_as_percent_of_their_mean_size": null}, "CCSD(T) against ωB97M-V": {"on_each_member's_sign": {"agree": 1, "disagree": 0, "too_close_to_tell": 1}, "on_each_pair's_order": {"agree": 0, "disagree": 0, "too_close_to_tell": 1}, "mean_difference": -0.1, "mean_absolute_difference_as_percent_of_the_mean_size": null, "mean_absolute_difference_in_changes_between_members_as_percent_of_their_mean_size": null}}}, {"quantity": "the product's shortest bond from the centre to that ligand, in Å", "methods_and_checks": ["B3LYP-D4 in C-PCM water, with no outer waters. Each species' form was chosen by ωB97M-V, allowing for outer waters, and so needn't be its lowest without them, or in another method."], "members": [{"member": "n = 1", "note": "In [Ge(H₃SiO₄)(OH)₃].", "B3LYP-D4": 1.76}, {"member": "n = 2", "note": "In [Ge(H₃SiO₄)₂(OH)₂].", "B3LYP-D4": 1.765}]}]}